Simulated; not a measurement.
{"material": "V₃Pd on InP(001)", "family": "metallic compounds on III–V and II–VI semiconductors", "design": {"semiconductor": "InP", "face": "(001)", "contact": "V3Pd"}, "name": "V₃Pd on InP(001)", "semiconductor": "InP", "semiconductor_face": "(001)", "contact": "V3Pd", "contact_structure": "relaxed from COD 1523039", "contact_space_group": "Pm-3n", "spin": "none, so any magnetic order is left out", "terminating_element": null, "segregated_element": null, "method": "Periodic cells of alternating semiconductor and contact, each with two interfaces and its own orientation of the contact, which takes the strain. The learned potential PET-MAD chose each cell's endings and arrangement. Our DFT code then relaxed all but the semiconductor's middle in r²SCAN (PAW, 480 eV). A barrier joins r²SCAN's Fermi level to the bulk's HSE06 band edges through the electrostatic potential in that middle, with spin–orbit coupling in the valence edge. It and the interface energy are means of the cell's two interfaces. The interface energy is against the bulk semiconductor and the strained contact, whose strain energy is the learned potential's, at the chemical potentials given, which are in the middle of any range that is left free, and against the pure element for any added atoms. That with no reservoir has each cell at the potentials that favour it least, of those that the two crystals allow. A relaxation has settled once its forces are under 0.12 eV/Å and the next step promises under 0.03 eV, or once they are under 0.35 eV/Å and two steps have gained under 0.03 eV.", "check_against_measurements": {"summary": "This method failed its comparison with measurements on such contacts. Against 47 published barriers of cleanly laid contacts on III–V crystals, nearly all pure metals and two on an antimony-covered face, it was 0.30 eV off (root mean square), and 0.19 eV too low on average. The difference between two contacts on one crystal was 0.22 eV off, which is worse than the 0.17 eV of predicting none, though the difference between two semiconductors under one metal did beat that. These compounds, the ordered alloys and interface energies are unchecked. So these values are this method's, and aren't known to be a real contact's.", "properties": {}}, "notes": ["every interface is clean and at 0 K; the search lets the outer 3 to 4 Å of each crystal mix, which for a reactive metal can take up most or all of the contact, as that may be only 11 Å thick", "the search is short and can miss the lowest arrangement, and the barriers have no image lowering or band bending", "the k-mesh is shifted to leave out the zone's centre, so states at a band's very edge aren't sampled; a negative barrier means that the Fermi level lies in the band, and its size is rough", "VASP supplied the band edges' small steps from the k-mesh to the true extrema, and the spin–orbit shift"], "caution": "Some of these results are doubtful; see the notes after them.", "electron_barrier_eV": 0.42, "hole_barrier_eV": 0.92, "hse06_band_gap_eV": 1.34, "interface_energy_J_per_m2": -0.09, "interface_energy_with_no_reservoir_J_per_m2": 0.19, "values_are": "means over the cells", "cells_without_a_result": 0, "barrier_standard_error_eV": 0.14, "barrier_standard_error_is": "from the 0.14 eV by which such a contact's cells usually scatter", "chemical_potentials_against_the_elements_eV": {"In": -0.38, "P": -0.38, "V": -0.09, "Pd": -0.28}, "cells": [{"contact_face": "(110)", "contact_strains_percent": [6.9, 0.8], "area_angstrom2": 104.6, "formula": "In48P56Pd22V73", "electron_barrier_eV": 0.42, "hole_barrier_eV": 0.92, "interface_energy_J_per_m2": -0.09, "k_mesh": [4, 2, 1], "largest_force_eV_per_angstrom": 0.063, "relaxation_settled": true, "thickest_mixed_layer_angstrom": 1.8, "contact_atoms": 95, "contact_atoms_over_3.6_angstrom_from_the_semiconductors": 51, "structure_from_the_learned_potential": {"lattice_angstrom": [[8.349, 0.0, 0.0], [0.0, 12.523, 0.0], [-1.246, -5.994, 37.649]], "species": ["V", "V", "V", "V", "V", "V", "Pd", "Pd", "Pd", "Pd", "Pd", "Pd", "V", "V", "V", "V", "V", "V", "V", "V", "V", "V", "V", "V", "V", "V", "V", "V", "V", "V", "P", "P", "P", "P", "P", "P", "P", "V", "In", "In", "In", "In", "In", "In", "P", "P", "P", "P", "P", "P", "In", "In", "In", "In", "In", "In", "P", "P", "P", "P", "P", "P", "In", "In", "In", "In", "In", "In", "P", "P", "P", "P", "P", "P", "In", "In", "In", "In", "In", "In", "P", "P", "P", "P", "P", "P", "In", "In", "In", "In", "In", "In", "P", "P", "P", "P", "P", "P", "In", "In", "In", "In", "In", "In", "P", "P", "P", "P", "P", "P", "In", "In", "In", "In", "In", "In", "P", "P", "P", "P", "P", "P", "In", "In", "In", "In", "In", "In", "Pd", "V", "P", "P", "Pd", "Pd", "Pd", "P", "P", "P", "V", "V", "V", "V", "P", "V", "P", "V", "V", "V", "V", "V", "V", "V", "V", "V", "V", "V", "V", "Pd", "Pd", "Pd", "Pd", "Pd", "Pd", "V", "V", "V", "V", "V", "V", "V", "V", "V", "V", "V", "V", "V", "V", "V", "V", "V", "V", "Pd", "Pd", "Pd", "Pd", "Pd", "Pd", "V", "V", "V", "V", "V", "V", "V", "V", "V", "V", "V", "V"], "cartesian_positions_angstrom": [[0.326, 3.886, -16.213], [0.373, 0.719, -16.191], [3.05, 12.175, -16.161], [5.965, 4.952, -16.192], [5.919, 8.033, -16.15], [3.1, 9.062, -16.106], [6.638, 2.344, -15.442], [2.409, 2.284, -15.436], [3.881, 6.495, -15.344], [5.147, 10.628, -15.335], [7.973, 6.469, -15.327], [1.024, 10.62, -15.272], [4.526, 0.743, -14.788], [4.505, 3.869, -14.766], [1.796, 4.884, -14.705], [7.244, 12.26, -14.699], [1.742, 8.0, -14.544], [7.24, 9.121, -14.592], [0.348, 2.302, -13.737], [1.684, 0.273, -13.697], [7.328, 4.351, -13.684], [4.523, 8.554, -13.6], [5.893, 6.323, -13.458], [3.067, 10.795, -13.521], [5.883, 1.818, -12.93], [3.126, 2.782, -12.905], [5.816, 11.476, -12.864], [3.235, 5.628, -12.851], [0.418, 6.576, -12.766], [8.302, 10.528, -12.771], [3.857, 0.467, -12.572], [1.183, 4.239, -12.532], [5.15, 4.132, -12.518], [7.843, 0.389, -12.49], [6.823, 8.378, -12.464], [2.532, 7.854, -12.366], [4.335, 10.058, -11.64], [4.73, 7.77, -11.342], [1.768, 10.535, -10.587], [6.955, 5.957, -10.622], [2.332, 2.155, -10.38], [6.827, 10.442, -10.293], [6.24, 1.979, -10.274], [1.599, 6.325, -10.172], [6.147, 8.195, -9.087], [2.095, 0.034, -8.924], [6.368, 4.121, -8.857], [2.052, 8.49, -8.882], [2.087, 4.201, -8.789], [6.304, 12.459, -8.74], [4.148, 12.505, -7.377], [4.23, 4.226, -7.401], [4.16, 8.361, -7.434], [0.067, 12.522, -7.346], [0.03, 4.144, -7.294], [-0.073, 8.321, -7.454], [4.181, 2.107, -5.932], [4.184, 6.294, -5.916], [4.174, 10.421, -5.91], [0.011, 2.06, -5.861], [-0.012, 6.278, -5.905], [-0.013, 10.396, -5.926], [6.262, 10.436, -4.428], [6.262, 2.087, -4.428], [6.262, 6.262, -4.428], [2.087, 10.436, -4.428], [2.087, 2.087, -4.428], [2.087, 6.262, -4.428], [6.262, 0.0, -2.952], [6.262, 4.174, -2.952], [6.262, 8.349, -2.952], [2.087, 0.0, -2.952], [2.087, 4.174, -2.952], [2.087, 8.349, -2.952], [0.0, 8.349, -1.476], [0.0, 12.524, -1.476], [0.0, 4.174, -1.476], [4.174, 8.349, -1.476], [4.174, 12.524, -1.476], [4.174, 4.174, -1.476], [0.0, 10.436, 0.0], [0.0, 2.087, 0.0], [0.0, 6.262, 0.0], [4.174, 10.436, 0.0], [4.174, 2.087, 0.0], [4.174, 6.262, 0.0], [2.087, 6.262, 1.476], [2.087, 10.436, 1.476], [2.087, 2.087, 1.476], [6.262, 6.262, 1.476], [6.262, 10.436, 1.476], [6.262, 2.087, 1.476], [2.087, 8.349, 2.952], [2.087, 0.0, 2.952], [2.087, 4.174, 2.952], [6.262, 8.349, 2.952], [6.262, 0.0, 2.952], [6.262, 4.174, 2.952], [4.174, 4.174, 4.428], [4.174, 8.349, 4.428], [4.174, 12.524, 4.428], [0.0, 4.174, 4.428], [0.0, 8.349, 4.428], [0.0, 0.0, 4.428], [4.2, 6.252, 5.923], [4.09, 10.426, 5.865], [4.152, 2.096, 5.929], [0.001, 6.257, 5.927], [0.068, 10.442, 5.9], [0.035, 2.092, 5.911], [6.285, 2.21, 7.342], [6.273, 6.212, 7.437], [6.234, 10.345, 7.176], [2.08, 2.078, 7.464], [2.105, 6.266, 7.396], [2.106, 10.442, 7.493], [6.093, 12.495, 8.525], [6.255, 8.377, 8.79], [2.029, 4.177, 8.9], [2.115, 8.334, 8.923], [6.29, 4.162, 9.012], [2.072, 0.014, 9.051], [7.996, 11.943, 10.0], [4.095, 4.41, 10.398], [8.284, 8.475, 10.34], [4.244, 8.65, 10.396], [4.365, 0.179, 10.366], [0.024, 4.369, 10.596], [4.766, 6.532, 11.913], [1.755, 12.405, 11.806], [8.001, 1.282, 11.895], [2.13, 9.856, 12.089], [4.256, 10.73, 12.241], [8.243, 10.463, 12.222], [1.397, 2.749, 12.489], [6.996, 6.633, 12.725], [5.256, 3.148, 12.725], [2.535, 6.629, 12.797], [5.633, 0.873, 12.862], [0.647, 8.043, 13.126], [0.553, 5.284, 13.186], [6.129, 8.816, 13.226], [6.361, 11.264, 13.234], [3.326, 4.44, 13.298], [3.169, 0.518, 13.516], [7.366, 2.641, 13.9], [3.276, 8.714, 14.005], [0.428, 0.365, 13.947], [6.095, 4.812, 14.121], [1.946, 10.907, 14.19], [4.606, 6.75, 14.387], [4.546, 2.142, 14.782], [4.639, 11.431, 14.911], [1.862, 3.156, 14.931], [7.56, 10.176, 14.924], [7.481, 7.254, 14.992], [1.899, 6.197, 15.057], [6.728, 0.513, 15.575], [8.146, 4.639, 15.703], [1.261, 8.769, 15.728], [5.356, 8.854, 15.755], [3.971, 4.62, 15.835], [2.493, 0.547, 15.774], [3.294, 10.384, 16.508], [6.05, 6.212, 16.602], [0.441, 2.107, 16.44], [3.318, 7.242, 16.612], [6.075, 3.079, 16.478], [0.471, 11.407, 16.5], [0.481, 6.702, 17.368], [3.28, 2.557, 17.37], [6.076, 10.967, 17.273], [1.861, 4.616, 17.429], [4.674, 0.509, 17.316], [7.461, 8.825, 17.386], [1.896, 9.353, 18.171], [4.666, 5.14, 18.263], [7.427, 0.986, 18.118], [4.686, 8.338, 18.234], [7.418, 4.113, 18.192], [1.866, 12.487, 18.194], [2.549, 6.721, 19.03], [5.366, 2.553, 19.0], [8.142, 10.941, 18.977], [6.758, 6.722, 19.032], [1.153, 2.534, 18.996], [3.999, 10.96, 18.965], [0.464, 8.329, 19.766], [3.237, 4.114, 19.825], [6.059, 12.504, 19.776], [0.486, 5.125, 19.847], [3.274, 1.007, 19.795], [6.08, 9.348, 19.752], [6.051, 4.622, 20.639], [0.483, 0.498, 20.64], [3.277, 8.846, 20.546], [7.45, 2.545, 20.685], [1.894, 10.933, 20.613], [4.65, 6.733, 20.644]]}, "structure_relaxed_in_r2scan": {"lattice_angstrom": [[8.349, 0.0, 0.0], [0.0, 12.523, 0.0], [-1.232, -5.988, 37.649]], "species": ["V", "V", "V", "V", "V", "V", "Pd", "Pd", "Pd", "Pd", "Pd", "Pd", "V", "V", "V", "V", "V", "V", "V", "V", "V", "V", "V", "V", "V", "V", "V", "V", "V", "V", "P", "P", "P", "P", "P", "P", "P", "V", "In", "In", "In", "In", "In", "In", "P", "P", "P", "P", "P", "P", "In", "In", "In", "In", "In", "In", "P", "P", "P", "P", "P", "P", "In", "In", "In", "In", "In", "In", "P", "P", "P", "P", "P", "P", "In", "In", "In", "In", "In", "In", "P", "P", "P", "P", "P", "P", "In", "In", "In", "In", "In", "In", "P", "P", "P", "P", "P", "P", "In", "In", "In", "In", "In", "In", "P", "P", "P", "P", "P", "P", "In", "In", "In", "In", "In", "In", "P", "P", "P", "P", "P", "P", "In", "In", "In", "In", "In", "In", "Pd", "V", "P", "P", "Pd", "Pd", "Pd", "P", "P", "P", "V", "V", "V", "V", "P", "V", "P", "V", "V", "V", "V", "V", "V", "V", "V", "V", "V", "V", "V", "Pd", "Pd", "Pd", "Pd", "Pd", "Pd", "V", "V", "V", "V", "V", "V", "V", "V", "V", "V", "V", "V", "V", "V", "V", "V", "V", "V", "Pd", "Pd", "Pd", "Pd", "Pd", "Pd", "V", "V", "V", "V", "V", "V", "V", "V", "V", "V", "V", "V"], "cartesian_positions_angstrom": [[0.288, 3.866, -16.217], [0.414, 0.666, -16.196], [3.06, 12.13, -16.176], [5.98, 4.988, -16.174], [5.893, 8.036, -16.166], [3.111, 9.066, -16.096], [6.635, 2.34, -15.424], [2.404, 2.257, -15.411], [3.883, 6.481, -15.338], [5.171, 10.618, -15.341], [7.988, 6.465, -15.352], [1.017, 10.596, -15.26], [4.511, 0.718, -14.772], [4.519, 3.859, -14.767], [1.775, 4.876, -14.688], [7.253, 12.274, -14.695], [1.761, 8.013, -14.505], [7.248, 9.07, -14.581], [0.34, 2.283, -13.708], [1.655, 0.255, -13.638], [7.34, 4.345, -13.627], [4.539, 8.513, -13.604], [5.895, 6.3, -13.444], [3.104, 10.81, -13.542], [5.878, 1.815, -12.906], [3.133, 2.769, -12.86], [5.83, 11.481, -12.885], [3.21, 5.62, -12.863], [0.404, 6.538, -12.785], [8.265, 10.507, -12.768], [3.849, 0.462, -12.567], [1.198, 4.216, -12.519], [5.132, 4.129, -12.521], [7.824, 0.382, -12.484], [6.806, 8.359, -12.437], [2.546, 7.829, -12.317], [4.339, 10.063, -11.658], [4.714, 7.793, -11.306], [1.756, 10.555, -10.624], [6.938, 5.96, -10.636], [2.377, 2.161, -10.332], [6.837, 10.445, -10.313], [6.201, 1.996, -10.246], [1.564, 6.309, -10.159], [6.169, 8.18, -9.086], [2.089, 0.016, -8.936], [6.357, 4.155, -8.868], [2.052, 8.501, -8.906], [2.094, 4.214, -8.784], [6.29, 12.446, -8.755], [4.143, 12.499, -7.381], [4.232, 4.228, -7.39], [4.155, 8.355, -7.45], [0.056, 12.53, -7.358], [0.025, 4.145, -7.305], [-0.054, 8.33, -7.455], [4.181, 2.102, -5.928], [4.18, 6.298, -5.91], [4.174, 10.416, -5.911], [0.009, 2.064, -5.863], [-0.01, 6.281, -5.905], [-0.012, 10.407, -5.921], [6.262, 10.436, -4.428], [6.262, 2.087, -4.428], [6.262, 6.262, -4.428], [2.087, 10.436, -4.428], [2.087, 2.087, -4.428], [2.087, 6.262, -4.428], [6.262, 0.0, -2.952], [6.262, 4.174, -2.952], [6.262, 8.349, -2.952], [2.087, 0.0, -2.952], [2.087, 4.174, -2.952], [2.087, 8.349, -2.952], [0.0, 8.349, -1.476], [0.0, 12.524, -1.476], [0.0, 4.174, -1.476], [4.174, 8.349, -1.476], [4.174, 12.524, -1.476], [4.174, 4.174, -1.476], [0.0, 10.436, 0.0], [0.0, 2.087, 0.0], [0.0, 6.262, 0.0], [4.174, 10.436, 0.0], [4.174, 2.087, 0.0], [4.174, 6.262, 0.0], [2.087, 6.262, 1.476], [2.087, 10.436, 1.476], [2.087, 2.087, 1.476], [6.262, 6.262, 1.476], [6.262, 10.436, 1.476], [6.262, 2.087, 1.476], [2.087, 8.349, 2.952], [2.087, 0.0, 2.952], [2.087, 4.174, 2.952], [6.262, 8.349, 2.952], [6.262, 0.0, 2.952], [6.262, 4.174, 2.952], [4.174, 4.174, 4.428], [4.174, 8.349, 4.428], [4.174, 12.524, 4.428], [0.0, 4.174, 4.428], [0.0, 8.349, 4.428], [0.0, 0.0, 4.428], [4.183, 6.253, 5.915], [4.083, 10.429, 5.864], [4.142, 2.1, 5.926], [-0.013, 6.258, 5.928], [0.062, 10.441, 5.903], [0.013, 2.095, 5.908], [6.27, 2.224, 7.355], [6.25, 6.192, 7.431], [6.223, 10.357, 7.182], [2.06, 2.083, 7.452], [2.095, 6.262, 7.395], [2.106, 10.435, 7.499], [6.098, 12.509, 8.54], [6.221, 8.365, 8.769], [2.007, 4.18, 8.894], [2.109, 8.324, 8.945], [6.253, 4.175, 9.044], [2.086, 0.026, 9.038], [8.038, 11.925, 9.97], [4.043, 4.313, 10.448], [8.255, 8.606, 10.286], [4.247, 8.684, 10.416], [4.365, 0.144, 10.375], [0.007, 4.37, 10.602], [4.792, 6.527, 11.897], [1.78, 12.444, 11.832], [7.996, 1.228, 11.909], [2.099, 9.952, 12.147], [4.268, 10.709, 12.239], [8.204, 10.447, 12.212], [1.292, 2.834, 12.46], [7.048, 6.681, 12.641], [5.234, 3.145, 12.766], [2.558, 6.639, 12.761], [5.73, 0.906, 12.93], [0.689, 8.055, 13.144], [0.534, 5.333, 13.215], [6.144, 8.816, 13.263], [6.337, 11.256, 13.247], [3.351, 4.449, 13.3], [3.151, 0.537, 13.584], [7.354, 2.643, 13.907], [3.298, 8.703, 13.982], [0.49, 0.418, 13.975], [6.122, 4.862, 14.104], [1.914, 10.916, 14.25], [4.638, 6.759, 14.356], [4.531, 2.119, 14.822], [4.619, 11.429, 14.926], [1.894, 3.13, 14.913], [7.55, 10.162, 14.926], [7.46, 7.275, 14.964], [1.957, 6.19, 15.029], [6.771, 0.486, 15.597], [8.177, 4.636, 15.712], [1.27, 8.736, 15.735], [5.352, 8.87, 15.79], [4.002, 4.625, 15.84], [2.476, 0.539, 15.827], [3.294, 10.37, 16.527], [6.051, 6.193, 16.61], [0.456, 2.108, 16.444], [3.323, 7.252, 16.612], [6.118, 3.062, 16.468], [0.498, 11.363, 16.508], [0.498, 6.673, 17.345], [3.314, 2.57, 17.355], [6.079, 10.965, 17.296], [1.899, 4.617, 17.412], [4.694, 0.475, 17.3], [7.477, 8.836, 17.374], [1.891, 9.346, 18.202], [4.69, 5.117, 18.279], [7.443, 0.982, 18.136], [4.698, 8.323, 18.249], [7.448, 4.122, 18.224], [1.888, 12.485, 18.245], [2.568, 6.702, 19.034], [5.394, 2.54, 18.992], [8.154, 10.934, 19.007], [6.762, 6.738, 19.03], [1.18, 2.518, 19.002], [4.003, 10.952, 18.992], [0.498, 8.335, 19.778], [3.263, 4.096, 19.824], [6.084, 12.512, 19.76], [0.472, 5.118, 19.824], [3.296, 0.998, 19.798], [6.078, 9.335, 19.768], [6.072, 4.61, 20.653], [0.518, 0.483, 20.676], [3.288, 8.836, 20.573], [7.491, 2.525, 20.697], [1.909, 10.91, 20.653], [4.656, 6.748, 20.682]]}}], "notes_on_the_results": {"notes": ["in cell 1 the two interfaces together are rich in the semiconductor's anions, as the search could choose among a face's endings and add atoms; a real contact with fewer to draw on could have another barrier", "in its cell the two crystals have mixed, so the interface isn't abrupt: the barrier there is that of the mixed layer found, and not of the contact's own crystal and face, and the interface energy includes the heat of that reaction, as far as this thin cell and short search let it go", "the search could add or remove atoms at the chemical potentials given, as if from a reservoir, and the interface energy includes what that gained; had the two crystals been their only source, with pure elements left over, the same cells would give 0.19 J/m², or less if those elements reacted in turn"]}, "run_times": ["structure search with the learned potential PET-MAD, 2 runs (195 to 199 atoms): 867 to 1,812 s each on 16 vCPUs (AMD EPYC, Intel Xeon).", "r²SCAN relaxation in our DFT code (199 atoms): 424 s on 16 vCPUs (AMD EPYC).", "r²SCAN single point in our DFT code (199 atoms): 331 s on 60 vCPUs (AMD EPYC)."]}